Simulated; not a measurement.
{"formula": "C8H5BrN2S", "space_group": "P-1", "property": "relaxed structure and formation energy", "method": {"name": "r²SCAN+rVV10", "program": "dft", "known_error": "On molecular and organic crystals with hydrogen in our tests, none with a Hubbard U, it put 14 formation energies 0.1 eV per atom below their measured enthalpies, and made volumes 5% too small, on average. Its competing phases and elements may have used any of our builds. Put on one zero, their energies agreed within 0.13 meV per atom in nine of ten, but about one magnetic run in fifty ended in another state."}, "notes": ["The hull is built from a list of measured and predicted phases of these elements, in the same method. Most of those were relaxed by a learned potential and then loosely by DFT, which in a few left the potential's cell as it was.", "The formation energy leaves out zero-point energy, which matters with so much hydrogen.", "The cohesive energy is relative to free atoms, and not to free molecules.", "An organic compound can lie far above the hull and still keep, since its bonds change only over high barriers.", "The groups are judged by their atoms' distances, and leave out bonds to metals.", "A label such as C1 counts that element's sites, in the structure's order.", "The formation energy is relative to graphite, H₂ molecules, N₂ molecules, orthorhombic S₈ and solid Br₂.", "Our list of phases has no other structure of this formula, so none was compared.", "In a crystal of molecules, the gap in r²SCAN+rVV10 was typically 35 to 45% narrower than by G₀W₀ in our tests."], "structure": {"cell": {"a": 5.752, "b": 7.117, "c": 9.875, "alpha": 84.89, "beta": 87.77, "gamma": 78.85}, "sites": [["C", "2i", 0.0002, 0.2657, 0.4571], ["C", "2i", 0.0047, 0.8586, 0.1653], ["C", "2i", 0.0206, 0.6571, 0.7647], ["C", "2i", 0.075, 0.7539, 0.4008], ["C", "2i", 0.079, 0.1543, 0.7012], ["C", "2i", 0.2163, 0.264, 0.2413], ["C", "2i", 0.3086, 0.6809, 0.3614], ["C", "2i", 0.3747, 0.7011, 0.2255], ["H", "2i", 0.112, 0.6004, 0.8577], ["H", "2i", 0.1136, 0.07, 0.9146], ["H", "2i", 0.2622, 0.092, 0.6782], ["H", "2i", 0.4369, 0.6096, 0.4352], ["H", "2i", 0.4445, 0.3561, 0.8061], ["N", "2i", 0.1397, 0.6564, 0.6433], ["N", "2i", 0.2277, 0.7873, 0.1274], ["S", "2i", 0.2928, 0.188, 0.4056], ["Br", "2i", 0.4427, 0.2362, 0.1]], "relaxed_in": "r²SCAN+rVV10", "before_relaxation": {"source": "a measured one from the Crystallography Open Database", "space_group": "P-1", "cell": {"a": 5.878, "b": 7.415, "c": 9.975, "alpha": 84.05, "beta": 87.5, "gamma": 77.63}, "sites": [["C", "2i", 0.0019, 0.2633, 0.458], ["C", "2i", 0.0029, 0.8579, 0.1676], ["C", "2i", 0.0214, 0.6606, 0.7613], ["C", "2i", 0.0704, 0.7554, 0.3988], ["C", "2i", 0.0771, 0.1551, 0.7003], ["C", "2i", 0.2101, 0.2637, 0.2426], ["C", "2i", 0.3015, 0.6819, 0.3599], ["C", "2i", 0.3625, 0.7038, 0.226], ["H", "2i", 0.0954, 0.6117, 0.8416], ["H", "2i", 0.1013, 0.0801, 0.8979], ["H", "2i", 0.2311, 0.1029, 0.6789], ["H", "2i", 0.41, 0.6202, 0.4232], ["H", "2i", 0.4835, 0.3435, 0.7985], ["N", "2i", 0.1384, 0.6607, 0.6409], ["N", "2i", 0.219, 0.7873, 0.1284], ["S", "2i", 0.2872, 0.1905, 0.4065], ["Br", "2i", 0.4304, 0.2379, 0.1033]]}}, "values": {"formation_energy_eV_per_atom": 0.087, "energy_above_hull_meV_per_atom": 333, "cohesive_energy_eV_per_atom": 5.06, "band_gap_eV": 2.6, "gap_is_direct": false, "least_direct_gap_eV": 2.62, "density_g_per_cm3": 2.03, "volume_Å3_per_atom": 11.62, "magnetic_order": "none", "covalent_groups_of_non_metals_per_formula_unit": {"C8H5BrN2S": 1}, "dimensions_of_bonding": 0, "is_polar": false, "nearest_neighbours_Å": {"C–H": 1.08, "C–N": 1.31, "C–C": 1.37, "C–S": 1.71, "C–Br": 1.87}, "neighbours": {"C1": "1 N at 1.31 Å, 1 C at 1.45 Å (N–C–C 125°) and 1 S at 1.74 Å", "C2, C3 and C8": "1 H at 1.08 to 1.09 Å, 1 N at 1.34 to 1.36 Å and 1 C at 1.37 to 1.39 Å (N–C–C 115 to 124°)", "C4": "3 C (2 at 1.40 and 1 at 1.45 Å)", "C5 and C7": "1 H at 1.08 to 1.09 Å and 2 C at 1.38 to 1.40 Å (C–C–C 119°)", "C6": "1 C at 1.37 Å, 1 S at 1.71 Å and 1 Br at 1.87 Å", "H1, H2, H3, H4 and H5": "1 C at 1.08 to 1.09 Å", "N1 and N2": "2 C at 1.31 to 1.36 Å (112 to 117° apart)", "S": "2 C at 1.71 and 1.74 Å (89° apart)", "Br": "1 C at 1.87 Å"}, "lowest_mixture_of_other_formulas": [{"formula": "C", "share_of_atoms": 0.471}, {"formula": "NH4Br", "space_group": "P-43m", "share_of_atoms": 0.353, "formation_energy_eV_per_atom": -0.6, "structure_is_from": "the Materials Project"}, {"formula": "(NH4)2S5", "space_group": "P2_1/c", "share_of_atoms": 0.11, "formation_energy_eV_per_atom": -0.3, "structure_is_from": "the Materials Project"}, {"formula": "N2", "space_group": "P4_2/mnm", "share_of_atoms": 0.044, "formation_energy_eV_per_atom": -0.047, "structure_is_from": "the Materials Project"}, {"formula": "S", "share_of_atoms": 0.022}], "energy_above_that_mixture_meV_per_atom": 333}, "measured": ["Measured at 291 K: a = 5.878 Å, b = 7.415 Å, c = 9.975 Å, α = 84.05°, β = 87.50° and γ = 77.63° (Journal of Organic Chemistry, 2013; COD 4028560). The relaxed volume is 6.5% smaller. In the measured cell, the relaxed fractional coordinates put every atom but H within 0.08 Å of its measured place, and every H within 0.24 Å. A measured place of H is often rough, above all where it was found with X-rays, which hardly see H and put it too near the atom that it is bonded to.", "Measured: volume 12.42 Å³/atom (291 K, diffraction)."], "notes_on_the_results": {"notes": ["DFT reaches this structure both by itself and after a learned potential has taken the relaxation's first steps. No distortion of lower symmetry was looked for, except any that an order of spins or orbitals brings, so the crystal may be unstable against one.", "Its volume ends 6% smaller than in the measured structure from which it began. The calculation leaves out thermal and zero-point expansion.", "The strongest bonds, judged by their lengths, form separate C₈H₅N₂SBr groups, and the shortest contact between those is H–H at 1.97 Å. Between atoms other than H it is N–Br at 2.88 Å.", "No moments survive from a start with parallel spins.", "The band gap is indirect, from the zone-boundary point k = (0.5, 0, 0.5) to the zone-boundary point k = (0.5, 0, 0). The least direct gap lies at the zone-boundary point k = (0.5, 0, 0.5). Here k is in the reciprocal axes of the conventional cell."]}, "run_times": {"relaxation_and_ground_state": ["The learned potential PET-MAD, first guess at the structure, which DFT may not use (34 atoms): 17 s on 4 vCPUs (Intel Xeon).", "r²SCAN+rVV10 single point, 2 runs (34 atoms, 24 k-points, spin-polarised): 7 to 9 s each on 16 vCPUs (AMD EPYC).", "r²SCAN+rVV10 relaxation, 5 runs (34 atoms): from 7 s (24 k-points, 2 steps) to 23 s (24 k-points, 13 steps) on 16 vCPUs, summing to 69 s.", "r²SCAN+rVV10 single point with band energies, 3 runs (34 atoms, 24 k-points): from 7 s (bands at 115 k-points) to 10 s (bands at 45 k-points) on 16 vCPUs (AMD EPYC), summing to 25 s.", "Together these used 30 vCPU-minutes."]}}